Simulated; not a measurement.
{"formula": "Cu(O2)(SeO3)", "space_group": "P2_1/c", "property": "electric field gradients and quadrupole couplings", "method": {"name": "r²SCAN", "program": "dft", "known_error": "In our tests on 74 crystals, none a known magnet or with a U, 83 quadrupole couplings lay typically 10% from the measured ones, but small ones can be far off, and in four salts with nearly degenerate d orbitals Fe's Mössbauer splittings were mostly 1.6 to 3 times too large."}, "notes": ["The gradients are for atoms at rest. Vzz is the tensor's principal value of largest size. A coupling is the size of eQVzz/h, for the isotope's tabulated quadrupole moment Q (Stone, IAEA, INDC(NDS)-0833, 2021). A site's number counts its element's sites in the structure's order.", "The gradients are those of the magnetic state, whose order, uneven filling of the orbitals or slight distortion can give a site a gradient or an asymmetry that the structure's symmetry forbids. Where it makes a site's atoms differ, the largest is given. An NQR line leaves out the hyperfine field of that order, which would split it.", "The remaining notes are on the crystal's structure and ground state.", "r²SCAN can choose the wrong magnetic order, or give one to a crystal that really has none."], "caution": "Some of these results are doubtful; see the notes after them.", "structure": {"cell": {"a": 5.324, "b": 10.476, "c": 6.878, "beta": 108.53}, "sites": [["Cu", "4e", 0.0504, 0.1192, -0.1142], ["Se", "4e", 0.3661, 0.6562, 0.378], ["O", "4e", 0.1488, 0.7224, 0.8533], ["O", "4e", 0.2216, 0.5464, 0.5108], ["O", "4e", 0.2816, 0.0486, 0.563], ["O", "4e", 0.1626, 0.0555, 0.3825], ["O", "4e", 0.379, 0.2048, -0.0835]], "relaxed_in": "r²SCAN", "starting_structure": "a calculated one from the Alexandria database"}, "values": {"sites": {"Cu": {"Vzz_1e21_V_per_m2": -12.6, "asymmetry": 0.19, "Vzz_axis": "at 76° to its shortest bond (to O)", "isotope": "63Cu", "quadrupole_coupling_size_MHz": 67.0, "highest_NQR_line_MHz": 33.7}, "Se": {"Vzz_1e21_V_per_m2": -34.4, "asymmetry": 0.27}, "O1": {"Vzz_1e21_V_per_m2": 14.3, "asymmetry": 0.39, "isotope": "17O", "quadrupole_coupling_size_MHz": 8.87, "highest_NQR_line_MHz": 2.59}, "O2": {"Vzz_1e21_V_per_m2": 11.9, "asymmetry": 0.94, "isotope": "17O", "quadrupole_coupling_size_MHz": 7.34, "highest_NQR_line_MHz": 1.96}, "O3": {"Vzz_1e21_V_per_m2": 14.5, "asymmetry": 0.12, "isotope": "17O", "quadrupole_coupling_size_MHz": 8.96, "highest_NQR_line_MHz": 2.68}, "O4": {"Vzz_1e21_V_per_m2": 14.5, "asymmetry": 0.07, "isotope": "17O", "quadrupole_coupling_size_MHz": 8.97, "highest_NQR_line_MHz": 2.69}, "O5": {"Vzz_1e21_V_per_m2": 13.5, "asymmetry": 0.51, "isotope": "17O", "quadrupole_coupling_size_MHz": 8.34, "highest_NQR_line_MHz": 2.39}}}, "ground_state": {"method": "r²SCAN", "program": "dft", "energy_above_hull_meV_per_atom": 81, "magnetic_order": "antiferromagnetic"}, "notes_on_the_results": {"notes": ["By Löwdin's projections, Cu's d orbitals hold 9.27 electrons, and dxy + dx²−y² − (dxz + dyz)/2 − dz² is −0.59, with z along the axis of Vzz. These counts move charge from anions to cations, so they compare only between sites with like neighbours, and to about 0.03 electron. A positive imbalance makes Vzz more positive, but uneven p orbitals, which aren't counted, often outweigh it.", "Where the asymmetry is near 1, Vzz's sign and axis say little.", "The remaining notes are on the crystal's structure and ground state.", "The crystal's relaxation moved far from the starting structure.", "Without a U, the gap in r²SCAN of a compound with moments on an open d shell can be several times too narrow."]}, "run_times": {"this_property": ["r²SCAN single point with electric field gradients (56 atoms, 60 k-points, spin-polarised): 32 s on 16 vCPUs (AMD EPYC).", "r²SCAN single point (56 atoms, 60 k-points, spin-polarised): 48 s on 16 vCPUs (AMD EPYC).", "Together these used 21 vCPU-minutes."]}}